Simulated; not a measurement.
{"formula": "Y3Ni8Al", "space_group": "R3m", "property": "relaxed structure and formation energy", "method": {"name": "r²SCAN", "program": "dft", "known_error": "On alloys and other crystals with few anions or none in our tests, it missed measured formation enthalpies by 0.05 eV per atom and volumes by 1.5% on average. Its competing phases and elements may have used any of our builds. Put on one zero, their energies agreed within 0.13 meV per atom in nine of ten, but about one magnetic run in fifty ended in another state."}, "notes": ["A learned potential took the relaxation's first steps, and DFT finished it. No distortion of lower symmetry was looked for, except any that an order of spins or orbitals brings, so the crystal may be unstable against one.", "The hull is built from a list of measured and predicted phases of these elements, in the same method. Most of those were relaxed by a learned potential and then loosely by DFT, which in a few left the potential's cell as it was.", "In our tests the cohesive energies of 22 transition metals missed by 0.4 eV per atom on average, and a compound carries its elements' errors in proportion.", "The states at the Fermi level are averaged over about 0.1 eV.", "A label such as Y1 counts that element's sites, in the structure's order.", "The formation energy is relative to hcp Y (ferromagnetic in r²SCAN, unlike the real metal; the moments lower that metal by about 40 meV per Y atom), ferromagnetic fcc Ni and fcc Al."], "values": {"formation_energy_eV_per_atom": -0.378, "energy_above_hull_meV_per_atom": 55, "cohesive_energy_eV_per_atom": 4.81, "band_gap_eV": 0.0, "states_at_fermi_level_per_eV_per_atom": 0.74, "unenhanced_sommerfeld_coefficient_mJ_per_K2_per_mol_of_atoms": 1.73, "density_g_per_cm3": 7.39, "volume_Å3_per_atom": 14.3, "magnetic_order": "none", "dimensions_of_bonding": 3, "is_polar": true, "nearest_neighbours_Å": {"Ni–Ni": 2.42, "Ni–Al": 2.72, "Y–Ni": 2.78}, "neighbours": {"Y1": "12 Ni (3 at 2.78, 3 at 2.89 and 6 at 2.93 Å), 3 Al at 2.96 Å and 1 Y at 3.10 Å", "Y2": "12 Ni (9 at 2.91 and 3 at 2.97 Å) and 4 Y (1 at 3.10 and 3 at 3.11 Å)", "Y3": "12 Ni (6 at 2.83, 3 at 2.95 and 3 at 3.12 Å), 1 Al at 2.99 Å and 3 Y at 3.11 Å", "Ni1": "6 Ni (3 at 2.42 and 3 at 2.46 Å), 3 Al at 2.88 Å and 3 Y at 2.89 Å [icosahedron]", "Ni2": "6 Ni (3 at 2.50 and 3 at 2.53 Å) and 6 Y (3 at 2.91 and 3 at 2.95 Å) [icosahedron]", "Ni3": "6 Ni (2 at 2.45, 1 at 2.46 and 3 at 2.50 Å), 1 Al at 2.72 Å and 5 Y (2 at 2.91, 2 at 2.93 and 1 at 3.12 Å) [icosahedron]", "Ni4": "6 Ni at 2.42 to 2.53 Å, 4 Y (1 at 2.78, 2 at 2.83 and 1 at 2.97 Å) and 2 Al at 2.96 Å [icosahedron]", "Al": "12 Ni (3 at 2.72, 3 at 2.88 and 6 at 2.96 Å) and 4 Y (3 at 2.96 and 1 at 2.99 Å)"}, "lowest_mixture_of_other_formulas": [{"formula": "Y15Ni32", "space_group": "F-43m", "share_of_atoms": 0.505, "formation_energy_eV_per_atom": -0.371, "structure_is_from": "the Materials Project"}, {"formula": "YNi4Al", "space_group": "Cmmm", "share_of_atoms": 0.435, "formation_energy_eV_per_atom": -0.492, "structure_is_by_analogy": true}, {"formula": "Y3Ni6Al2", "space_group": "Im-3m", "share_of_atoms": 0.059, "formation_energy_eV_per_atom": -0.528, "structure_is_from": "the Materials Project"}], "energy_above_that_mixture_meV_per_atom": 55}, "structure": {"cell": {"a": 4.951, "c": 24.247}, "sites": [["Y", "3a", 0, 0, 0], ["Y", "3a", 0, 0, 0.128], ["Y", "3a", 0, 0, 0.5122], ["Ni", "3a", 0, 0, 0.3161], ["Ni", "3a", 0, 0, 0.8164], ["Ni", "9b", 0.1684, 0.8316, 0.398], ["Ni", "9b", 0.1676, 0.8324, 0.902], ["Al", "3a", 0, 0, 0.6357]], "relaxed_in": "r²SCAN", "before_relaxation": {"source": "a calculated one from the Alexandria database", "space_group": "R3m", "cell": {"a": 4.998, "c": 24.527}, "sites": [["Y", "3a", 0, 0, 0], ["Y", "3a", 0, 0, 0.1282], ["Y", "3a", 0, 0, 0.5125], ["Ni", "3a", 0, 0, 0.3164], ["Ni", "3a", 0, 0, 0.8166], ["Ni", "9b", 0.1683, 0.8317, 0.3984], ["Ni", "9b", 0.1676, 0.8324, 0.902], ["Al", "3a", 0, 0, 0.6359]]}}, "notes_on_the_results": {"notes": ["Learned potentials relaxed some other structures of this formula and put them higher, and DFT didn't calculate them. The nearest is in space group P6_3/mmc, and is estimated to lie about 140 meV per atom higher.", "The relaxed crystal is itself among the listed phases, one from Alexandria.", "No lower state came from starting with parallel or opposed spins."]}, "run_times": {"relaxation_and_ground_state": ["The learned potential PET-OMat, first guess at the structure, which DFT may not use (12 atoms): 10 s on 4 vCPUs (AMD EPYC).", "r²SCAN single point, 13 runs (12 atoms): from 14 s (196 k-points, light settings) to 47 s (196 k-points, spin-polarised, light settings) on 4 vCPUs (Intel Xeon), summing to 7.5 min.", "r²SCAN single point (12 atoms, 196 k-points, spin-polarised, light settings): 46 s on 16 vCPUs (Intel Xeon).", "r²SCAN relaxation (12 atoms, 256 k-points, 4 steps): 21 s on 16 vCPUs (Intel Xeon).", "r²SCAN single point with band energies (12 atoms, 256 k-points, bands at 150 k-points): 24 s on 16 vCPUs (Intel Xeon).", "Together these used 55 vCPU-minutes."]}}